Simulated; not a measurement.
{"formula": "MgTiSn4", "space_group": "I4/mcm", "property": "relaxed structure and formation energy", "method": {"name": "r²SCAN", "program": "dft", "known_error": "On alloys and other crystals with few anions or none in our tests, it missed measured formation enthalpies by 0.05 eV per atom and volumes by 1.5% on average. Its competing phases and elements may have used any of our builds. Put on one zero, their energies agreed within 0.13 meV per atom in nine of ten, but about one magnetic run in fifty ended in another state."}, "notes": ["A learned potential took the relaxation's first steps, and DFT finished it. No distortion of lower symmetry was looked for, except any that an order of spins or orbitals brings, so the crystal may be unstable against one.", "The values with spin–orbit coupling rest on a further run, with no atom moved and the spins started along c. All the others leave it out.", "The hull is built from a list of measured and predicted phases of these elements, in the same method. Most of those were relaxed by a learned potential and then loosely by DFT, which in a few left the potential's cell as it was.", "In our tests the cohesive energies of 22 transition metals missed by 0.4 eV per atom on average, and a compound carries its elements' errors in proportion.", "The states at the Fermi level are averaged over about 0.1 eV.", "The formation energy is relative to hcp Mg, ω-Ti (lower in r²SCAN than its usual form) and grey Sn.", "Our list of phases has no other structure of this formula, so none was compared.", "r²SCAN puts grey tin, the reference for Sn, about 0.1 eV per atom too far below white tin, the metal (against the real difference in Mehl et al., arXiv:2010.07168). So a metal's formation energy can be about 0.1 eV too high for each Sn atom, as our fit to measured intermetallics also finds, with a wide scatter. That changes its energy above the hull only where elemental Sn is a competing phase.", "r²SCAN can give a metal moments that are too large, or that the real one lacks, and can choose the wrong order."], "values": {"formation_energy_eV_per_atom": -0.06, "energy_above_hull_meV_per_atom": 131, "cohesive_energy_eV_per_atom": 3.3, "band_gap_eV": 0.0, "states_at_fermi_level_per_eV_per_atom": 0.61, "unenhanced_sommerfeld_coefficient_mJ_per_K2_per_mol_of_atoms": 1.43, "density_g_per_cm3": 6.34, "volume_Å3_per_atom": 23.89, "magnetic_order": "antiferromagnetic", "kind_of_order_is_decided_in_this_method": true, "net_moment_μB_per_formula_unit": 0.0, "formation_energy_with_spin_orbit_eV_per_atom": -0.059, "band_gap_with_spin_orbit_eV": 0.0, "states_at_fermi_level_with_spin_orbit_per_eV_per_atom": 0.61, "dimensions_of_bonding": 3, "is_polar": false, "nearest_neighbours_Å": {"Mg–Ti": 2.93, "Ti–Sn": 2.93}, "neighbours": {"Mg": "2 Ti at 2.93 Å and 8 Sn at 3.12 Å", "Ti": "2 Mg at 2.93 Å and 8 Sn at 2.93 Å", "Sn": "2 Ti at 2.93 Å, 5 Sn at 3.11 to 3.36 Å and 2 Mg at 3.12 Å"}, "lowest_mixture_of_other_formulas": [{"formula": "Ti2Sn3", "space_group": "Cmce", "share_of_atoms": 0.417, "formation_energy_eV_per_atom": -0.303, "structure_is_from": "the Materials Project"}, {"formula": "Sn", "share_of_atoms": 0.333}, {"formula": "Mg2Sn", "space_group": "Fm-3m", "share_of_atoms": 0.25, "formation_energy_eV_per_atom": -0.26, "structure_is_from": "the Materials Project"}], "energy_above_that_mixture_meV_per_atom": 131}, "structure": {"cell": {"a": 6.998, "c": 11.71}, "sites": [["Mg", "4c", 0, 0, 0], ["Ti", "4a", 0, 0, 0.25], ["Sn", "16l", 0.1569, 0.6569, 0.1413]], "relaxed_in": "r²SCAN", "before_relaxation": {"source": "a calculated one from the Alexandria database", "space_group": "I4/mcm", "cell": {"a": 6.974, "c": 11.854}, "sites": [["Mg", "4c", 0, 0, 0], ["Ti", "4a", 0, 0, 0.25], ["Sn", "16l", 0.1558, 0.6558, 0.1392]]}}, "run_times": {"relaxation_and_ground_state": ["The learned potential PET-MAD, first guess at the structure, which DFT may not use (12 atoms): 15 s on 4 vCPUs (AMD EPYC).", "r²SCAN single point, 4 runs (12 atoms): from 9 s (5×5×5 k-mesh, light settings) to 25 s (5×5×5 k-mesh, spin-polarised, light settings) on 4 vCPUs (Intel Xeon), summing to 64 s.", "r²SCAN single point, 8 runs (spin-polarised): from 8 s (24 atoms, 64 k-points, light settings) to 26 s (24 atoms, 150 k-points) on 16 vCPUs, summing to 2.3 min.", "r²SCAN relaxation, 3 runs (spin-polarised, 5 steps): from 30 s (12 atoms, 128 k-points) to 1.7 min (24 atoms, 150 k-points) on 16 vCPUs (Intel Xeon), summing to 2.9 min.", "r²SCAN single point (12 atoms, 5×5×5 k-mesh, spin-polarised, light settings): 2.4 min on 4 vCPUs (Intel Xeon).", "r²SCAN single point with band energies (24 atoms, 150 k-points, bands at 63 k-points, spin-polarised): 66 s on 16 vCPUs (Intel Xeon).", "r²SCAN single point with density of states (24 atoms, 75 k-points, 600-point k-mesh for the density of states, spin-polarised): 60 s on 16 vCPUs (Intel Xeon).", "r²SCAN+SOC single point with density of states (24 atoms, 75 k-points, 600-point k-mesh for the density of states): 1.7 min on 16 vCPUs (AMD EPYC).", "Together these used 2.7 vCPU-hours."]}}